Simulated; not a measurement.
{"formula": "La3RuPd2", "space_group": "Cmmm", "property": "relaxed structure and formation energy", "method": {"name": "r²SCAN", "program": "dft", "known_error": "On alloys and other crystals with few anions or none in our tests, it missed measured formation enthalpies by 0.05 eV per atom and volumes by 1.5% on average. Its competing phases and elements may have used any of our builds. Put on one zero, their energies agreed within 0.13 meV per atom in nine of ten, but about one magnetic run in fifty ended in another state."}, "notes": ["The hull is built from a list of measured and predicted phases of these elements, in the same method. Most of those were relaxed by a learned potential and then loosely by DFT, which in a few left the potential's cell as it was.", "In our tests the cohesive energies of 22 transition metals missed by 0.4 eV per atom on average, and a compound carries its elements' errors in proportion.", "The states at the Fermi level are averaged over about 0.1 eV.", "A label such as La1 counts that element's sites, in the structure's order.", "The formation energy is relative to double hcp La, hcp Ru and fcc Pd (ferromagnetic in r²SCAN, unlike the real metal; the moments lower that metal by about 10 meV per Pd atom).", "Our list of phases has no other structure of this formula, so none was compared."], "values": {"formation_energy_eV_per_atom": -0.575, "energy_above_hull_meV_per_atom": 69, "cohesive_energy_eV_per_atom": 4.96, "band_gap_eV": 0.0, "states_at_fermi_level_per_eV_per_atom": 0.58, "unenhanced_sommerfeld_coefficient_mJ_per_K2_per_mol_of_atoms": 1.37, "density_g_per_cm3": 8.48, "volume_Å3_per_atom": 23.86, "magnetic_order": "none", "dimensions_of_bonding": 3, "is_polar": false, "nearest_neighbours_Å": {"La–Ru": 2.98, "La–Pd": 3.1}, "neighbours": {"La1": "6 Pd (2 at 3.10, 2 at 3.12 and 2 at 3.20 Å), 2 Ru at 3.13 Å and 6 La (1 at 3.51, 4 at 3.66 and 1 at 3.80 Å)", "La2": "3 Ru (1 at 2.98 and 2 at 3.11 Å), 5 Pd at 3.13 to 3.22 Å and 6 La at 3.50 to 3.81 Å", "Ru": "8 La (2 at 2.98, 4 at 3.11 and 2 at 3.13 Å), 2 Ru at 3.53 Å and 4 Pd at 3.66 Å", "Pd1": "8 La (4 at 3.12 and 4 at 3.13 Å), 2 Pd at 3.66 Å and 4 Ru at 3.66 Å", "Pd2": "8 La (4 at 3.20 and 4 at 3.22 Å) and 6 Pd (4 at 3.55 and 2 at 3.66 Å)", "Pd3": "8 La (2 at 3.10, 2 at 3.20 and 4 at 3.21 Å), 2 Pd at 3.55 Å and 2 Ru at 3.66 Å"}, "lowest_mixture_of_other_formulas": [{"formula": "LaPd", "space_group": "Cmcm", "share_of_atoms": 0.667, "formation_energy_eV_per_atom": -0.844, "structure_is_from": "the Materials Project"}, {"formula": "LaRu", "space_group": "P6_3/mmc", "share_of_atoms": 0.333, "formation_energy_eV_per_atom": -0.244, "structure_is_from": "OQMD"}], "energy_above_that_mixture_meV_per_atom": 69}, "structure": {"cell": {"a": 5.15, "b": 15.209, "c": 7.31}, "sites": [["La", "4k", 0, 0, 0.24], ["La", "8n", 0, 0.3294, 0.2393], ["Ru", "4i", 0, 0.1707, 0], ["Pd", "2b", 0.5, 0, 0], ["Pd", "2c", 0.5, 0, 0.5], ["Pd", "4j", 0, 0.1607, 0.5]], "relaxed_in": "r²SCAN", "before_relaxation": {"source": "a calculated one from the Alexandria database", "space_group": "Cmmm", "cell": {"a": 5.134, "b": 15.31, "c": 7.339}, "sites": [["La", "4k", 0, 0, 0.2416], ["La", "8n", 0, 0.3296, 0.2388], ["Ru", "4i", 0, 0.1628, 0], ["Pd", "2b", 0.5, 0, 0], ["Pd", "2c", 0.5, 0, 0.5], ["Pd", "4j", 0, 0.1644, 0.5]]}}, "notes_on_the_results": {"notes": ["DFT reaches this structure both by itself and after a learned potential has taken the relaxation's first steps. No distortion of lower symmetry was looked for, except any that an order of spins or orbitals brings, so the crystal may be unstable against one.", "No lower state came from starting with parallel or opposed spins."]}, "run_times": {"relaxation_and_ground_state": ["The learned potential PET-MAD, first guess at the structure, which DFT may not use (12 atoms): 8 s on 4 vCPUs (AMD EPYC).", "r²SCAN single point, 5 runs (12 atoms): from 22 s (160 k-points, light settings) to 40 s (48 k-points, spin-polarised) on 4 vCPUs (Intel Xeon), summing to 2.5 min.", "r²SCAN single point, 9 runs: from 13 s (12 atoms, 320 k-points) to 83 s (24 atoms, 96 k-points, spin-polarised, light settings) on 16 vCPUs (Intel Xeon), summing to 5.3 min.", "r²SCAN relaxation, 3 runs (12 atoms): from 17 s (144 k-points, 6 steps) to 53 s (320 k-points, 5 steps) on 16 vCPUs (Intel Xeon), summing to 94 s.", "r²SCAN relaxation (12 atoms, 48 k-points, 3 steps): 27 s on 4 vCPUs (Intel Xeon).", "r²SCAN single point with band energies (12 atoms, 160 k-points, bands at 152 k-points): 30 s on 16 vCPUs (Intel Xeon).", "Together these used 2.2 vCPU-hours."]}}